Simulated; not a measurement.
{"formula": "FeCo5In4", "space_group": "P4/mmm", "property": "plasma frequency and Fermi velocity", "method": {"name": "r²SCAN", "program": "The DFT code and BoltzTraP2 26.3.1", "known_error": "In our tests on 28 metals, its plasma frequencies missed the measured ones by 13% in the median and were mostly too high, most of all in the magnets Fe and FeSn, at 1.7 and 2.6 times the measured."}, "notes": ["BoltzTraP2 interpolated the bands from 144 irreducible k-points. The sums over the Fermi surface are at 300 K, without spin–orbit coupling. The plasma frequency is Drude's, unscreened. All electrons are taken to have one mean free path λ, which isn't calculated. Correlations that make electrons heavier are left out.", "These are the figures of the magnetic order that is given, and can change much with that order.", "The remaining notes are on the crystal's structure and ground state.", "r²SCAN puts the magnetic metals Cr, Fe and Co too low in energy beside many of their compounds, so one that has been made can seem unstable, most of all where that element is among its competing phases.", "r²SCAN can give a metal moments that are too large, or that the real one lacks, and can choose the wrong order."], "values": {"plasma_frequency_eV": 4.02, "rms_fermi_velocity_1e5_m_per_s": 4.59, "resistivity_times_mean_free_path_1e-16_ohm_m2": 14.6, "lowest_plasma_frequency_eV": 2.87, "highest_plasma_frequency_eV": 4.48, "resistivity_times_mean_free_path_along_best_axis_1e-16_ohm_m2": 11.8, "resistivity_times_mean_free_path_along_worst_axis_1e-16_ohm_m2": 27.9, "spin_polarisation_of_current_percent": 24}, "structure": {"cell": {"a": 3.053, "c": 15.374}, "sites": [["Fe", "1a", 0, 0, 0], ["Co", "1d", 0.5, 0.5, 0.5], ["Co", "2h", 0.5, 0.5, 0.0846], ["Co", "2h", 0.5, 0.5, 0.2935], ["In", "2g", 0, 0, 0.1906], ["In", "2g", 0, 0, 0.3961]], "relaxed_in": "r²SCAN", "starting_structure": "a guess, made by putting other elements into a known structure and scaling its cell"}, "ground_state": {"method": "r²SCAN", "program": "dft", "energy_above_hull_meV_per_atom": 173, "magnetic_order": "ferrimagnetic"}, "notes_on_the_results": {"notes": ["The plasma frequency is 4.48 eV in the ab plane and 2.87 along c, with a root mean square of 4.02.", "The resistivity times λ is 11.8 × 10⁻¹⁶ Ω m² in the ab plane and 27.9 along c, with a harmonic mean of 14.6.", "The mean plasma frequency is 3.16 eV for the majority spin and 2.48 eV for the minority spin, which add in squares. In these sums the two spins have 0.24 and 0.18 states per eV and atom, with root-mean-square velocities of 4.81 and 4.28 × 10⁵ m/s. With one relaxation time, the current's spin polarisation is 24%, in favour of the majority spin."]}, "run_times": {"this_property": ["r²SCAN single point with band energies, 3 runs (10 atoms, 676 k-points, spin-polarised): from 15 s (bands at 63 k-points) to 36 s (bands at 320 k-points) on 16 vCPUs (AMD EPYC), summing to 70 s.", "BoltzTraP2, band interpolation and Boltzmann transport, 2 runs (10 atoms, 17 bands): 8 s (63 irreducible k-points) and 9 s (144 irreducible k-points) on 4 vCPUs (AMD EPYC).", "Together these used 20 vCPU-minutes."]}}